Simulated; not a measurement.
{"material": "amorphous Ta₂O₅ on InAs", "family": "amorphous insulators on silicon, germanium and other cubic channels", "design": {"channel": "InAs", "host": "Ta", "guest": null, "share": 0.2, "nitrogen": 0}, "what": "one periodic stack of amorphous Ta₂O₅ and InAs(001), with two interfaces", "formula": "In48Ta42As40O117", "method": "A stack is periodic, with two abrupt interfaces on InAs(001), and has no native oxide, interlayer, hydrogen or fixed charge. Both of the channel's faces end in In. The insulator has just enough extra anions to take the electrons of the faces' cut bonds. The insulator was melted and quenched between the faces by the learned potential PET-MAD, with every mass set to 25 u, under restraints that keep the channel whole, its back bonds free of anions, the anions apart and the film unpolarised. Then r²SCAN relaxed it for up to about eight steps at one k-point, with the channel's inner planes held, and lined up the two sides by the potentials at their atoms. The insulator's edges are medians over 6 cells of the glass alone, which PET-MAD quenched and r²SCAN relaxed. They are from PBE0 with 1/ε∞ of exact exchange, in one snapshot of PET-MAD's zero-point and 300 K vibrations. The channel's edges are HSE06's at r²SCAN's lattice, with the valence edge raised as spin–orbit coupling raises r²SCAN's. The code is our DFT code, but for the channel's lattice and spin–orbit shift and the glass's ε∞, which are VASP's.", "check_against_measurements": {"summary": "This method failed its check, against internal photoemission from one group on 12 channels and photoemission from seven groups on silicon. Between channels, a change in the insulator's conduction edge over the channel's valence edge was 0.68 eV off (root mean square), where 0.5 was allowed and predicting no change gives 0.70. A change of insulator was 0.69 eV off for electrons, against 0.64, and 0.87 for holes, against 0.92. Without silica, both were about twice as far off as predicting no change. Against internal photoemission, the conduction edges of insulators other than silica lay 0.5 eV too low on silicon, on average, and 0.5 eV too high on germanium. Barriers for holes were 0.7 eV too high on average, and Al₂O₃'s and HfO₂'s on silicon 0.9 to 2.3 eV too high. Nine of the alloy channels weren't compared, SiGe among them. The channel's gap, which the barrier for electrons subtracts, is unchecked, as are the density, the permittivity and the bonds.", "properties": {}}, "caveats": ["The potential feels no long-range field, and it sets where the ions near the interface end up, and so the interface's dipole. Melting eight pairs again in r²SCAN moved their mean barriers by up to 0.7 eV, and the standard errors leave that out.", "A stack has a gap if r²SCAN gives it over 0.3 eV at its one k-point. The others are averaged in, and the mean is unsound if they are the majority.", "By our own rule, a cell is partly crystallised if its cations' strongest Bragg peak is over half a perfect crystal's. Glassy ones have 0.15 to 0.4 of it, and some lie between.", "The hybrid's gaps of these glasses can miss those of real films by about 2 eV either way. Silica's is 9.9 eV against a measured 8.9 (Afanas'ev and Stesmans, 2000)."], "this_stack": {"electron_barrier_ev": 2.648, "hole_barrier_ev": 2.795, "r2scan_gap_at_one_k_point_ev": 1.222}, "mean_of_all_stacks": {"electron_barrier_ev": 2.494, "hole_barrier_ev": 2.949, "percent_with_a_gap": 100.0}, "partly_crystallised": false, "strongest_bragg_peak_of_the_cations": 0.209, "mean_atom_of_the_channel_faces": {"bonds_to_insulator_anions": 2.312, "bonds_to_insulator_cations": 0.0, "bonds_along_the_face": 0.0, "share_with_under_four_bonds": 0.062}, "largest_force_left_ev_angstrom": 0.059, "quench_ps": 13.8, "structure_from_learned_potential": {"lattice_angstrom": [[12.219, 0.0, 0.0], [0.0, 12.219, 0.0], [0.0, 0.0, 36.121]], "sites_fractional": [["In", 0.0011, 0.995, 0.416], ["In", 0.245, 0.2413, 0.4268], ["In", 0.991, 0.5002, 0.4238], ["In", 0.2126, 0.7234, 0.4293], ["In", 0.5061, 0.0284, 0.4195], ["In", 0.7526, 0.2767, 0.4319], ["In", 0.4948, 0.4958, 0.4111], ["In", 0.7994, 0.7873, 0.4237], ["As", 0.126, 0.3757, 0.3831], ["As", 0.3682, 0.1333, 0.3773], ["As", 0.1266, 0.8607, 0.3784], ["As", 0.3627, 0.636, 0.3826], ["As", 0.6325, 0.3693, 0.3763], ["As", 0.8705, 0.1382, 0.3834], ["As", 0.632, 0.8815, 0.386], ["As", 0.8824, 0.6338, 0.379], ["In", 0.0001, 0.2515, 0.3391], ["In", 0.2487, 0.9959, 0.3383], ["In", 0.0021, 0.7495, 0.3352], ["In", 0.2483, 0.5005, 0.339], ["In", 0.5003, 0.2508, 0.3364], ["In", 0.7533, 0.0058, 0.34], ["In", 0.5029, 0.7568, 0.3407], ["In", 0.755, 0.5033, 0.338], ["As", 0.125, 0.125, 0.296], ["As", 0.375, 0.375, 0.296], ["As", 0.125, 0.625, 0.296], ["As", 0.375, 0.875, 0.296], ["As", 0.625, 0.125, 0.296], ["As", 0.875, 0.375, 0.296], ["As", 0.625, 0.625, 0.296], ["As", 0.875, 0.875, 0.296], ["In", 0.0, 0.0, 0.2537], ["In", 0.25, 0.25, 0.2537], ["In", 0.0, 0.5, 0.2537], ["In", 0.25, 0.75, 0.2537], ["In", 0.5, 0.0, 0.2537], ["In", 0.75, 0.25, 0.2537], ["In", 0.5, 0.5, 0.2537], ["In", 0.75, 0.75, 0.2537], ["As", 0.125, 0.375, 0.2114], ["As", 0.375, 0.125, 0.2114], ["As", 0.125, 0.875, 0.2114], ["As", 0.375, 0.625, 0.2114], ["As", 0.625, 0.375, 0.2114], ["As", 0.875, 0.125, 0.2114], ["As", 0.625, 0.875, 0.2114], ["As", 0.875, 0.625, 0.2114], ["In", 0.0, 0.25, 0.1691], ["In", 0.25, 0.0, 0.1691], ["In", 0.0, 0.75, 0.1691], ["In", 0.25, 0.5, 0.1691], ["In", 0.5, 0.25, 0.1691], ["In", 0.75, 0.0, 0.1691], ["In", 0.5, 0.75, 0.1691], ["In", 0.75, 0.5, 0.1691], ["As", 0.125, 0.125, 0.1268], ["As", 0.375, 0.375, 0.1268], ["As", 0.125, 0.625, 0.1268], ["As", 0.375, 0.875, 0.1268], ["As", 0.625, 0.125, 0.1268], ["As", 0.875, 0.375, 0.1268], ["As", 0.625, 0.625, 0.1268], ["As", 0.875, 0.875, 0.1268], ["In", 0.003, 0.0004, 0.0839], ["In", 0.2524, 0.2447, 0.0856], ["In", 0.9866, 0.511, 0.0882], ["In", 0.2524, 0.7469, 0.0862], ["In", 0.5056, 0.9959, 0.0855], ["In", 0.7556, 0.2437, 0.0845], ["In", 0.4926, 0.5066, 0.0845], ["In", 0.7468, 0.7518, 0.0858], ["As", 0.1118, 0.3738, 0.053], ["As", 0.3734, 0.1089, 0.0425], ["As", 0.1232, 0.8621, 0.043], ["As", 0.3757, 0.6351, 0.0407], ["As", 0.6313, 0.3812, 0.0442], ["As", 0.8806, 0.1242, 0.0395], ["As", 0.6249, 0.8731, 0.0407], ["As", 0.8852, 0.6468, 0.0461], ["In", 0.9858, 0.2849, 0.0033], ["In", 0.278, 0.9446, 0.002], ["In", 0.0216, 0.7564, 0.9876], ["In", 0.1993, 0.5335, 0.0163], ["In", 0.491, 0.2574, 0.0115], ["In", 0.7812, 0.966, 0.0007], ["In", 0.5188, 0.7492, 0.9906], ["In", 0.7679, 0.5105, 0.0084], ["O", 0.1215, 0.2357, 0.4689], ["O", 0.4368, 0.8646, 0.7814], ["O", 0.8692, 0.2119, 0.899], ["Ta", 0.7467, 0.7234, 0.8348], ["O", 0.5294, 0.5809, 0.9688], ["O", 0.8284, 0.8205, 0.8048], ["O", 0.3833, 0.4391, 0.9036], ["O", 0.8538, 0.8404, 0.7275], ["Ta", 0.9871, 0.2889, 0.4947], ["O", 0.8438, 0.4599, 0.691], ["O", 0.3105, 0.5949, 0.6505], ["O", 0.0715, 0.2229, 0.5349], ["O", 0.8355, 0.9465, 0.6586], ["O", 0.0349, 0.5212, 0.5421], ["O", 0.477, 0.2348, 0.6108], ["O", 0.8169, 0.4455, 0.439], ["Ta", 0.0571, 0.0372, 0.7421], ["Ta", 0.3006, 0.6007, 0.5929], ["O", 0.5676, 0.5335, 0.886], ["Ta", 0.2842, 0.7601, 0.9275], ["O", 0.8688, 0.8307, 0.9787], ["O", 0.2969, 0.9007, 0.9067], ["Ta", 0.2828, 0.6718, 0.8285], ["Ta", 0.766, 0.9056, 0.7632], ["Ta", 0.6062, 0.194, 0.6445], ["O", 0.6378, 0.6435, 0.8098], ["O", 0.9496, 0.6828, 0.9301], ["O", 0.6992, 0.2705, 0.6108], ["Ta", 0.4992, 0.2825, 0.4741], ["O", 0.9036, 0.8954, 0.4455], ["O", 0.6516, 0.8328, 0.6696], ["O", 0.7553, 0.5279, 0.5219], ["O", 0.6906, 0.9936, 0.7259], ["O", 0.0256, 0.9608, 0.6988], ["Ta", 0.792, 0.7517, 0.9356], ["Ta", 0.1095, 0.1175, 0.9343], ["O", 0.3826, 0.1853, 0.8606], ["Ta", 0.5252, 0.7304, 0.7831], ["O", 0.8982, 0.3578, 0.533], ["O", 0.2334, 0.3714, 0.7455], ["Ta", 0.5158, 0.3283, 0.7148], ["O", 0.7487, 0.702, 0.8861], ["Ta", 0.2188, 0.2173, 0.517], ["O", 0.3883, 0.1087, 0.927], ["O", 0.1878, 0.0962, 0.8901], ["O", 0.8136, 0.4551, 0.5969], ["O", 0.5529, 0.288, 0.896], ["O", 0.2117, 0.8327, 0.4733], ["O", 0.3025, 0.5919, 0.9409], ["O", 0.2504, 0.5907, 0.539], ["O", 0.224, 0.0566, 0.5164], ["Ta", 0.9598, 0.5855, 0.6966], ["O", 0.4189, 0.37, 0.4411], ["O", 0.0577, 0.2484, 0.9538], ["O", 0.5834, 0.5691, 0.4531], ["O", 0.7849, 0.6623, 0.4625], ["O", 0.8862, 0.5853, 0.7457], ["O", 0.9864, 0.8119, 0.6306], ["O", 0.0744, 0.5042, 0.7149], ["O", 0.6502, 0.3675, 0.7359], ["O", 0.5451, 0.1225, 0.8138], ["O", 0.0299, 0.7241, 0.6995], ["O", 0.6705, 0.5778, 0.6378], ["O", 0.4497, 0.2793, 0.7585], ["O", 0.4452, 0.7197, 0.913], ["Ta", 0.6138, 0.0056, 0.842], ["O", 0.6757, 0.5995, 0.7214], ["O", 0.463, 0.6468, 0.7483], ["O", 0.9028, 0.4236, 0.9834], ["Ta", 0.3851, 0.5941, 0.6949], ["Ta", 0.3036, 0.9386, 0.7884], ["O", 0.8321, 0.6993, 0.6753], ["O", 0.0539, 0.3837, 0.7793], ["O", 0.9214, 0.0302, 0.8565], ["Ta", 0.1766, 0.5126, 0.7569], ["O", 0.8761, 0.2227, 0.4689], ["Ta", 0.9393, 0.5088, 0.7999], ["Ta", 0.1522, 0.5202, 0.5081], ["O", 0.6374, 0.8527, 0.8358], ["O", 0.5071, 0.6723, 0.6789], ["O", 0.9055, 0.6507, 0.5729], ["O", 0.1891, 0.0518, 0.9703], ["Ta", 0.2528, 0.9775, 0.4724], ["Ta", 0.6702, 0.4251, 0.6188], ["O", 0.8201, 0.8909, 0.9094], ["O", 0.4103, 0.686, 0.5861], ["O", 0.4816, 0.355, 0.8247], ["O", 0.3596, 0.0796, 0.7785], ["O", 0.2469, 0.2926, 0.9146], ["O", 0.1673, 0.0454, 0.4364], ["Ta", 0.8611, 0.3379, 0.8703], ["O", 0.5047, 0.2, 0.6884], ["Ta", 0.8361, 0.0443, 0.9094], ["O", 0.7467, 0.0269, 0.8027], ["O", 0.1444, 0.5953, 0.4602], ["Ta", 0.43, 0.3289, 0.5748], ["O", 0.6376, 0.3594, 0.4703], ["O", 0.4897, 0.3059, 0.526], ["Ta", 0.4165, 0.2087, 0.8055], ["O", 0.4806, 0.9851, 0.8677], ["Ta", 0.0115, 0.678, 0.6087], ["Ta", 0.9517, 0.5328, 0.9449], ["Ta", 0.4628, 0.575, 0.9237], ["O", 0.9134, 0.0117, 0.7632], ["Ta", 0.5739, 0.3967, 0.8623], ["O", 0.3056, 0.2417, 0.5592], ["O", 0.823, 0.4214, 0.779], ["O", 0.7968, 0.5962, 0.9591], ["O", 0.876, 0.4442, 0.9083], ["O", 0.6039, 0.3664, 0.6634], ["Ta", 0.6677, 0.6811, 0.6756], ["O", 0.8582, 0.2338, 0.8252], ["Ta", 0.2314, 0.4432, 0.9296], ["O", 0.2563, 0.2476, 0.8055], ["Ta", 0.7202, 0.5293, 0.4698], ["O", 0.2596, 0.5377, 0.8043], ["Ta", 0.764, 0.4771, 0.7338], ["O", 0.5616, 0.4308, 0.5844], ["O", 0.9838, 0.0341, 0.9308], ["O", 0.702, 0.0649, 0.8775], ["O", 0.5648, 0.16, 0.4515], ["O", 0.2626, 0.6093, 0.7287], ["Ta", 0.895, 0.0949, 0.8129], ["O", 0.9954, 0.5677, 0.6432], ["O", 0.1732, 0.9535, 0.7581], ["O", 0.2416, 0.6925, 0.8782], ["O", 0.2739, 0.9767, 0.836], ["O", 0.4464, 0.2994, 0.9604], ["O", 0.1565, 0.7811, 0.9522], ["O", 0.3971, 0.971, 0.4587], ["O", 0.3677, 0.8221, 0.973], ["O", 0.0653, 0.5903, 0.7861], ["O", 0.0444, 0.1397, 0.7917], ["O", 0.5897, 0.0389, 0.6379], ["O", 0.7653, 0.0636, 0.9542], ["O", 0.7207, 0.3798, 0.852], ["Ta", 0.9331, 0.8392, 0.6815], ["O", 0.158, 0.6794, 0.5971], ["O", 0.8579, 0.6115, 0.8262], ["O", 0.3384, 0.2088, 0.4776], ["Ta", 0.6964, 0.9882, 0.6738], ["O", 0.089, 0.4859, 0.9185], ["O", 0.4315, 0.6893, 0.8269], ["Ta", 0.8754, 0.4984, 0.5527], ["O", 0.4254, 0.4481, 0.7007], ["O", 0.0594, 0.5851, 0.985], ["Ta", 0.401, 0.2562, 0.9136], ["O", 0.6439, 0.8096, 0.7604], ["O", 0.0192, 0.4315, 0.4761], ["O", 0.2371, 0.7863, 0.8], ["O", 0.1208, 0.1714, 0.7277], ["Ta", 0.1443, 0.2643, 0.7718], ["O", 0.2198, 0.3855, 0.5093], ["O", 0.7239, 0.1473, 0.6747], ["O", 0.2391, 0.4113, 0.9779], ["O", 0.3439, 0.447, 0.591], ["O", 0.6572, 0.7794, 0.9564], ["Ta", 0.3339, 0.0315, 0.8826], ["O", 0.9664, 0.4184, 0.8424]]}, "structure_after_r2scan": {"lattice_angstrom": [[12.219, 0.0, 0.0], [0.0, 12.219, 0.0], [0.0, 0.0, 36.121]], "sites_fractional": [["In", 0.0048, 0.9888, 0.4165], ["In", 0.2533, 0.2473, 0.4274], ["In", 0.996, 0.4998, 0.4243], ["In", 0.2123, 0.7173, 0.4286], ["In", 0.505, 0.0207, 0.4188], ["In", 0.761, 0.2739, 0.4307], ["In", 0.4976, 0.4901, 0.4102], ["In", 0.8017, 0.7833, 0.4238], ["As", 0.128, 0.3744, 0.3834], ["As", 0.3675, 0.1308, 0.3778], ["As", 0.1295, 0.8565, 0.3777], ["As", 0.3654, 0.6327, 0.3827], ["As", 0.636, 0.3649, 0.3756], ["As", 0.875, 0.1335, 0.3837], ["As", 0.6338, 0.8775, 0.3858], ["As", 0.8836, 0.6305, 0.3791], ["In", 0.0012, 0.2514, 0.3394], ["In", 0.2483, 0.9955, 0.3384], ["In", 0.0005, 0.7481, 0.3352], ["In", 0.2481, 0.5, 0.3391], ["In", 0.4987, 0.2489, 0.3367], ["In", 0.7529, 0.0046, 0.3402], ["In", 0.503, 0.7554, 0.3407], ["In", 0.7549, 0.5034, 0.338], ["As", 0.125, 0.125, 0.296], ["As", 0.375, 0.375, 0.296], ["As", 0.125, 0.625, 0.296], ["As", 0.375, 0.875, 0.296], ["As", 0.625, 0.125, 0.296], ["As", 0.875, 0.375, 0.296], ["As", 0.625, 0.625, 0.296], ["As", 0.875, 0.875, 0.296], ["In", 0.0, 0.0, 0.2537], ["In", 0.25, 0.25, 0.2537], ["In", 0.0, 0.5, 0.2537], ["In", 0.25, 0.75, 0.2537], ["In", 0.5, 0.0, 0.2537], ["In", 0.75, 0.25, 0.2537], ["In", 0.5, 0.5, 0.2537], ["In", 0.75, 0.75, 0.2537], ["As", 0.125, 0.375, 0.2114], ["As", 0.375, 0.125, 0.2114], ["As", 0.125, 0.875, 0.2114], ["As", 0.375, 0.625, 0.2114], ["As", 0.625, 0.375, 0.2114], ["As", 0.875, 0.125, 0.2114], ["As", 0.625, 0.875, 0.2114], ["As", 0.875, 0.625, 0.2114], ["In", 0.0, 0.25, 0.1691], ["In", 0.25, 0.0, 0.1691], ["In", 0.0, 0.75, 0.1691], ["In", 0.25, 0.5, 0.1691], ["In", 0.5, 0.25, 0.1691], ["In", 0.75, 0.0, 0.1691], ["In", 0.5, 0.75, 0.1691], ["In", 0.75, 0.5, 0.1691], ["As", 0.125, 0.125, 0.1268], ["As", 0.375, 0.375, 0.1268], ["As", 0.125, 0.625, 0.1268], ["As", 0.375, 0.875, 0.1268], ["As", 0.625, 0.125, 0.1268], ["As", 0.875, 0.375, 0.1268], ["As", 0.625, 0.625, 0.1268], ["As", 0.875, 0.875, 0.1268], ["In", 0.001, 0.0024, 0.083], ["In", 0.2512, 0.2455, 0.0851], ["In", 0.9851, 0.5124, 0.0876], ["In", 0.2515, 0.7488, 0.085], ["In", 0.5037, 0.9972, 0.0842], ["In", 0.7528, 0.2464, 0.084], ["In", 0.49, 0.5093, 0.0838], ["In", 0.7451, 0.7534, 0.0845], ["As", 0.1067, 0.3711, 0.052], ["As", 0.3677, 0.1065, 0.0406], ["As", 0.1201, 0.8634, 0.0411], ["As", 0.3739, 0.6368, 0.0385], ["As", 0.629, 0.384, 0.0425], ["As", 0.8757, 0.1243, 0.0378], ["As", 0.6216, 0.8724, 0.0378], ["As", 0.8848, 0.6485, 0.0442], ["In", 0.9808, 0.2843, 0.0014], ["In", 0.2737, 0.9423, 0.9981], ["In", 0.0213, 0.7531, 0.9857], ["In", 0.197, 0.5302, 0.016], ["In", 0.4902, 0.2543, 0.0113], ["In", 0.7792, 0.9651, 0.9972], ["In", 0.5181, 0.7506, 0.9859], ["In", 0.7644, 0.5139, 0.0057], ["O", 0.1262, 0.2287, 0.4681], ["O", 0.4402, 0.8689, 0.7759], ["O", 0.8684, 0.2134, 0.8943], ["Ta", 0.7466, 0.7238, 0.8299], ["O", 0.526, 0.5798, 0.9655], ["O", 0.829, 0.8196, 0.7998], ["O", 0.3782, 0.4278, 0.9034], ["O", 0.8548, 0.8449, 0.7216], ["Ta", 0.9918, 0.2808, 0.4949], ["O", 0.8424, 0.4627, 0.6843], ["O", 0.3145, 0.5965, 0.6451], ["O", 0.0759, 0.2091, 0.5339], ["O", 0.8345, 0.9495, 0.6527], ["O", 0.0438, 0.5164, 0.5429], ["O", 0.4791, 0.2373, 0.6092], ["O", 0.8212, 0.4426, 0.4376], ["Ta", 0.0589, 0.0412, 0.7362], ["Ta", 0.3058, 0.6038, 0.5874], ["O", 0.5573, 0.5322, 0.8819], ["Ta", 0.2797, 0.7579, 0.9232], ["O", 0.8676, 0.8286, 0.976], ["O", 0.2972, 0.8971, 0.9015], ["Ta", 0.2821, 0.6757, 0.8234], ["Ta", 0.7687, 0.9061, 0.7583], ["Ta", 0.6086, 0.199, 0.6422], ["O", 0.6365, 0.6429, 0.8056], ["O", 0.9501, 0.6791, 0.9277], ["O", 0.701, 0.2727, 0.6079], ["Ta", 0.5034, 0.2756, 0.4727], ["O", 0.9063, 0.8896, 0.4458], ["O", 0.6508, 0.8375, 0.6653], ["O", 0.761, 0.5157, 0.5201], ["O", 0.6883, 0.9953, 0.7226], ["O", 0.025, 0.9642, 0.6929], ["Ta", 0.7946, 0.7513, 0.9322], ["Ta", 0.1209, 0.1326, 0.931], ["O", 0.3818, 0.1859, 0.8564], ["Ta", 0.527, 0.734, 0.7787], ["O", 0.9083, 0.349, 0.5347], ["O", 0.2346, 0.3765, 0.7393], ["Ta", 0.5164, 0.334, 0.7121], ["O", 0.7523, 0.7079, 0.8815], ["Ta", 0.2231, 0.205, 0.5166], ["O", 0.3966, 0.1006, 0.9219], ["O", 0.1921, 0.0956, 0.8858], ["O", 0.8185, 0.4574, 0.5958], ["O", 0.5544, 0.2891, 0.8915], ["O", 0.2108, 0.8189, 0.4744], ["O", 0.2956, 0.5877, 0.936], ["O", 0.2564, 0.5889, 0.5339], ["O", 0.2319, 0.0467, 0.5166], ["Ta", 0.9593, 0.5903, 0.6902], ["O", 0.4205, 0.3612, 0.4391], ["O", 0.0613, 0.2591, 0.9526], ["O", 0.5847, 0.5622, 0.4527], ["O", 0.7869, 0.657, 0.462], ["O", 0.8846, 0.5891, 0.7391], ["O", 0.9866, 0.8117, 0.6246], ["O", 0.0731, 0.5082, 0.7091], ["O", 0.6506, 0.372, 0.7329], ["O", 0.5494, 0.1278, 0.8104], ["O", 0.0295, 0.7279, 0.6939], ["O", 0.6681, 0.5837, 0.6325], ["O", 0.4494, 0.2833, 0.7552], ["O", 0.4407, 0.7158, 0.9103], ["Ta", 0.6162, 0.0066, 0.8375], ["O", 0.6745, 0.6009, 0.7156], ["O", 0.4622, 0.6519, 0.7439], ["O", 0.8978, 0.4244, 0.9813], ["Ta", 0.3846, 0.5991, 0.6902], ["Ta", 0.3057, 0.9407, 0.7827], ["O", 0.8313, 0.704, 0.6699], ["O", 0.0567, 0.3872, 0.7742], ["O", 0.9265, 0.033, 0.8514], ["Ta", 0.175, 0.5169, 0.7513], ["O", 0.8796, 0.2174, 0.4692], ["Ta", 0.9396, 0.5077, 0.7951], ["Ta", 0.1543, 0.5126, 0.5062], ["O", 0.6357, 0.8532, 0.8288], ["O", 0.5058, 0.6797, 0.6746], ["O", 0.908, 0.65, 0.5665], ["O", 0.194, 0.0591, 0.9667], ["Ta", 0.2544, 0.963, 0.473], ["Ta", 0.6729, 0.4282, 0.6156], ["O", 0.8347, 0.8904, 0.9067], ["O", 0.4165, 0.6877, 0.5807], ["O", 0.4812, 0.357, 0.8208], ["O", 0.3641, 0.082, 0.7746], ["O", 0.2486, 0.2764, 0.9173], ["O", 0.1661, 0.0304, 0.4385], ["Ta", 0.8629, 0.339, 0.8659], ["O", 0.5085, 0.2047, 0.6861], ["Ta", 0.845, 0.0437, 0.9055], ["O", 0.7502, 0.0276, 0.7981], ["O", 0.139, 0.5867, 0.4574], ["Ta", 0.4317, 0.3283, 0.5722], ["O", 0.6415, 0.3521, 0.4682], ["O", 0.4939, 0.3022, 0.5245], ["Ta", 0.4176, 0.2105, 0.8022], ["O", 0.4825, 0.9863, 0.8622], ["Ta", 0.0164, 0.6799, 0.6013], ["Ta", 0.9516, 0.5291, 0.9427], ["Ta", 0.4561, 0.5709, 0.9211], ["O", 0.917, 0.0102, 0.7588], ["Ta", 0.5752, 0.398, 0.8578], ["O", 0.3086, 0.2378, 0.5584], ["O", 0.8286, 0.4209, 0.7724], ["O", 0.7949, 0.5962, 0.9559], ["O", 0.88, 0.4432, 0.9047], ["O", 0.6069, 0.3708, 0.6604], ["Ta", 0.6655, 0.6851, 0.6706], ["O", 0.8608, 0.2356, 0.8207], ["Ta", 0.2308, 0.4319, 0.9301], ["O", 0.257, 0.2509, 0.7999], ["Ta", 0.7226, 0.5236, 0.4685], ["O", 0.259, 0.543, 0.7982], ["Ta", 0.766, 0.4804, 0.7276], ["O", 0.5648, 0.4314, 0.5814], ["O", 0.9936, 0.0503, 0.9258], ["O", 0.707, 0.057, 0.8737], ["O", 0.5627, 0.1499, 0.4518], ["O", 0.2603, 0.6148, 0.7232], ["Ta", 0.898, 0.0968, 0.8079], ["O", 0.9981, 0.5735, 0.637], ["O", 0.1769, 0.9596, 0.7518], ["O", 0.2396, 0.6945, 0.8732], ["O", 0.2757, 0.9759, 0.8307], ["O", 0.4568, 0.2861, 0.958], ["O", 0.1539, 0.7829, 0.949], ["O", 0.3955, 0.9563, 0.4562], ["O", 0.3642, 0.82, 0.9689], ["O", 0.0623, 0.5931, 0.7802], ["O", 0.0453, 0.1436, 0.7851], ["O", 0.5905, 0.0433, 0.6352], ["O", 0.7731, 0.0623, 0.9501], ["O", 0.7236, 0.385, 0.8483], ["Ta", 0.9335, 0.8432, 0.6749], ["O", 0.1647, 0.6843, 0.5916], ["O", 0.8544, 0.6099, 0.8206], ["O", 0.3421, 0.2047, 0.4777], ["Ta", 0.6969, 0.9908, 0.6703], ["O", 0.0896, 0.4765, 0.9184], ["O", 0.4304, 0.6945, 0.8223], ["Ta", 0.8815, 0.4923, 0.551], ["O", 0.427, 0.4539, 0.6967], ["O", 0.0606, 0.582, 0.9828], ["Ta", 0.4074, 0.2498, 0.9114], ["O", 0.6475, 0.807, 0.7546], ["O", 0.0194, 0.4251, 0.4766], ["O", 0.239, 0.7895, 0.794], ["O", 0.1232, 0.175, 0.7217], ["Ta", 0.1476, 0.2685, 0.7654], ["O", 0.2204, 0.3785, 0.5082], ["O", 0.7275, 0.1494, 0.6718], ["O", 0.2519, 0.4109, 0.9786], ["O", 0.347, 0.4494, 0.5863], ["O", 0.6583, 0.7803, 0.9518], ["Ta", 0.3336, 0.0285, 0.8777], ["O", 0.969, 0.4206, 0.8379]]}, "definitions": "The barrier for holes is the channel's valence edge less the insulator's, and that for electrons is the insulator's conduction edge less the channel's. By our own rule, the glass's valence edge passes over one filled level for every 20 anions, which in oxides usually puts it 0.2 to 0.7 eV under the highest, and with nitrogen can put it further. Its conduction edge passes over up to as many empty levels that are spread over fewer than ten atoms.", "run_times": ["r²SCAN and HSE06 on the channel's crystal in our DFT code (8 atoms): 52 s on 16 vCPUs (AMD EPYC).", "melt, quench and vibrations of the glass with PET-MAD, 6 runs (98 atoms): 900 to 1,981 s each on 4 vCPUs (AMD EPYC, Intel Xeon).", "r²SCAN relaxation of the glass in our DFT code, 6 runs (98 atoms): 135 to 507 s each on 16 vCPUs (AMD EPYC, Intel Xeon).", "levels of the glass in our DFT code, once with HSE06 and twice with dielectric-dependent PBE0, 6 runs (98 atoms): 205 to 414 s each on 16 vCPUs (AMD EPYC).", "melt and quench of the insulator on the channel with PET-MAD, 10 runs (247 atoms): 694 to 2,693 s each on 16 vCPUs (AMD EPYC, Intel Xeon).", "r²SCAN relaxation of the stack in our DFT code, 10 runs (247 atoms): 261 to 708 s each on 16 vCPUs (AMD EPYC, Intel Xeon)."]}